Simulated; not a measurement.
{"formula": "Sr2FeAsO6", "space_group": "Fm-3m", "property": "infrared spectrum", "method": {"name": "r²SCAN+U (U = 2.5 eV on Fe), from the harmonic vibrations at Γ and the Born charges, with those charges from Berry phases, and with the electronic permittivity in HSE06", "program": "dft", "known_error": "In our tests of r²SCAN on 200 measured infrared and Raman lines of 41 crystals, half of the frequencies were within 1.6% and nine in ten within 7%, soft ones worst, but no intensity was compared with a measurement; none of those tests was on a magnet."}, "notes": ["In our tests HSE06's electronic permittivity was 5% below the measured one in MnO, and 7 to 25% below PBEsol+U's in four oxides.", "By symmetry, the optical modes are A1g + Eg + 2T2g, seen in Raman spectra alone; 4T1u, seen in infrared spectra alone; and T1g + T2u, seen in neither.", "Only a few kinds of bond are examined in naming a mode's motion, so it may also stretch others.", "The magnetic order has less symmetry than the atoms, and the modes are averaged over its domains, so any splitting that it causes is left out.", "The lines are at their harmonic, transverse frequencies. Stability away from Γ wasn't calculated. Intensities are areas, averaged over directions and for a mole of the formula as it's written. A relative one has the largest as 100, and is null where symmetry forbids the line. Only the main shares of the kinetic energy are given.", "The remaining notes are on the crystal's structure and ground state.", "In our tests on oxides, the gap in r²SCAN with a U missed measured ones by 0.5 eV on average, and was about as often too wide as too narrow.", "r²SCAN+U can choose the wrong magnetic order, or give one to a crystal that really has none."], "values": {"infrared_active_lines": 4, "strongest_line_cm-1": 235, "its_intensity_km_per_mol": 5510, "total_intensity_km_per_mol": 10823, "highest_polar_longitudinal_frequency_cm-1": 743, "lines": [{"frequency_cm-1": 52, "symmetry": "T1g", "relative_intensity": null, "raman_active": false, "kinetic_energy": "O 100%"}, {"frequency_cm-1": 152, "symmetry": "T2g", "relative_intensity": null, "raman_active": true, "kinetic_energy": "Sr 100%"}, {"frequency_cm-1": 166, "symmetry": "T1u", "relative_intensity": 22, "raman_active": false, "kinetic_energy": "Sr 56%, O 24%"}, {"frequency_cm-1": 235, "symmetry": "T1u", "relative_intensity": 100, "raman_active": false, "kinetic_energy": "Fe 58%, O 39%"}, {"frequency_cm-1": 297, "symmetry": "T2u", "relative_intensity": null, "raman_active": false, "kinetic_energy": "O 100%"}, {"frequency_cm-1": 387, "symmetry": "T1u", "relative_intensity": 29, "raman_active": false, "kinetic_energy": "As 64%, Fe 22%"}, {"frequency_cm-1": 446, "symmetry": "Eg", "relative_intensity": null, "raman_active": true, "kinetic_energy": "O 100%", "motion": "stretches As–O"}, {"frequency_cm-1": 446, "symmetry": "T2g", "relative_intensity": null, "raman_active": true, "kinetic_energy": "O 100%"}, {"frequency_cm-1": 604, "symmetry": "T1u", "relative_intensity": 45, "raman_active": false, "kinetic_energy": "O 98%", "motion": "stretches As–O"}, {"frequency_cm-1": 771, "symmetry": "A1g", "relative_intensity": null, "raman_active": true, "kinetic_energy": "O 100%", "motion": "stretches As–O"}]}, "structure": {"cell": {"a": 7.697}, "sites": [["Sr", "8c", 0.25, 0.25, 0.25], ["Fe", "4a", 0, 0, 0], ["As", "4b", 0.5, 0.5, 0.5], ["O", "24e", 0.2608, 0, 0]], "relaxed_in": "r²SCAN+U (U = 2.5 eV on Fe)", "starting_structure": "a calculated one from the Alexandria database"}, "ground_state": {"method": "r²SCAN+U", "program": "dft", "energy_above_hull_meV_per_atom": 72, "magnetic_order": "antiferromagnetic"}, "notes_on_the_results": {"notes": ["The Born charges, as means over directions and each element's atoms, are 2.54 for Sr, 4.45 for Fe, 5.75 for As and −2.55 for O. A line's dipole needn't follow from the mean Born charges, since their principal values run from −3.86 to −1.89 for O. A flat surface's strongest phonon polariton, at which the permittivity is −1, lies at 709 cm⁻¹, and most of its motion is that of lines of higher frequency than the one at 235 cm⁻¹.", "The remaining notes are on the crystal's structure and ground state.", "The crystal's relaxation began in space group I4/m with 10 atoms in the primitive cell, and ended within 0.03 Å of the higher symmetry of space group Fm-3m."]}, "run_times": {"this_property": ["r²SCAN+U finite-difference Γ-point phonons with their ground state (20 atoms, 64 k-points, spin-polarised): 3.0 min on 16 vCPUs (Intel Xeon).", "r²SCAN+U single point with Berry-phase polarisation, 14 runs (20 atoms, 144 k-points, spin-polarised): 7 to 48 s each on 16 vCPUs, summing to 6.5 min.", "HSE06 single point (20 atoms, 36 k-points, spin-polarised): 46 s on 16 vCPUs (Intel Xeon).", "HSE06 DFPT permittivity and Born charges with their ground state (20 atoms, 36 k-points, further k-points of its own for the field's response, spin-polarised): 5.9 min on 32 vCPUs (Intel Xeon).", "Together these used 5.9 vCPU-hours."]}}